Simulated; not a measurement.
{"formula": "Rh3BiTe", "space_group": "Pmc2_1", "property": "optical response and colour of a metal", "method": {"name": "r²SCAN", "program": "dft", "known_error": "In our tests on 21 metals, its reflectance near 633 nm missed the measured one by 4 percentage points in the median, but by 19 to 28 in copper, TiN and AuAl₂, and in an earlier test by 38 in VN."}, "notes": ["The spectrum is that of independent particles, without local fields or spin–orbit coupling. The free electrons' damping isn't calculated, but taken as 0.1 eV. The transitions between bands are smeared by 0.1 eV, and their lifetimes, which would smooth peaks and dips, are left out.", "A reflectance is a flat surface's at normal incidence, and the colour is that of its mirror reflection in daylight. They and ε are means over polarisations. The film is free-standing and has that mean ε, and the sunlight is AM1.5G. The sphere is far smaller than the wavelength, and a value for a range is a mean over photon energy.", "The lowest plasmon is taken as the first energy at which ε₁ rises through zero with an ε₂ under 2, or under 5 if that zero is sharp. The strongest peak of energy loss can lie far higher. Over 8 eV ε₁ often grazes zero, so the plasmon can be many eV wide, and another zero could have counted. Its energy hasn't been tested against measurement."], "structure": {"cell": {"a": 4.203, "b": 7.534, "c": 6.363}, "sites": [["Rh", "2a", 0, 0.0618, 0], ["Rh", "2a", 0, 0.3081, 0.4205], ["Rh", "2b", 0.5, 0.1833, 0.6985], ["Bi", "2b", 0.5, 0.1634, 0.251], ["Te", "2a", 0, 0.3655, 0.8091]], "relaxed_in": "r²SCAN", "starting_structure": "a calculated one from the Alexandria database"}, "values": {"unscreened_plasma_energy_of_free_electrons_eV": 2.88, "least_unscreened_plasma_energy_over_polarisations_eV": 1.65, "polarisation_of_plasmon_and_onset": "along a", "lowest_plasmon_eV": 19.57, "interband_onset_eV": null, "reflectance_percent": {"450 nm": 52, "550 nm": 57, "633 nm": 58, "650 nm": 58}, "permittivity_at_633_nm": {"ε1": -1.1, "ε2": 26}, "interband_ε2": {"0.5 eV": 36, "0.75 eV": 32, "1 eV": 38, "1.25 eV": 35, "1.5 eV": 28, "2 eV": 25, "3 eV": 13, "5 eV": 7.4}, "plasmonic_quality_−ε1/ε2_at_633_nm": 0.04, "colour_CIELAB": {"L*": 80, "a*": 0, "b*": 4, "C*": 4}, "sunlight_absorbed_by_an_opaque_piece_percent": 43, "daylight_through_a_10_nm_film_percent": 21, "width_of_hyperbolic_range_eV": 0.0, "absorption_of_a_small_sphere_in_water_um2_per_um3": {"400 to 700 nm": 15, "700 to 1350 nm": 4.2}, "mean_interband_ε2_from_800_to_2500_nm": 34}, "ground_state": {"method": "r²SCAN", "program": "dft", "energy_above_hull_meV_per_atom": 97, "magnetic_order": "none"}, "notes_on_the_results": {"notes": ["The free electrons' plasma energy is 2.88 eV (3.4 along a, 1.6 along b and 3.2 along c). The plasmon is given for light polarised along a, where the crystal conducts best. That polarisation's ε₁ first rises through zero at 0.71 eV, but with an ε₂ of 31 that is too damped to count as a plasmon. The lowest zero that is sharp, or has little loss, is the plasmon at 19.57 eV.", "Up to 8 eV, the mean ε₂ of the transitions between bands has a local peak of 39 at 1.0 eV. For light polarised along a, the ε₂ of the transitions between bands is already over 1 at 0.3 eV, the lowest energy that is looked at, so no onset is given. A clear window, in which it stays under 1 just above the plasmon, is looked for only where the plasmon lies under 5 eV.", "At 633 nm, by axis, ε is 0.79 + 24i along a, −4.0 + 30i along b and 0.01 + 24i along c. Depending on the polarisation, it reflects 56% along a, 62% along b and 56% along c, a contrast of 6 points.", "The absorption of a small sphere of it in water has no strong, clear peak between 0.5 and 5 eV, but rises to 64 μm² per μm³ by 5 eV. The sphere's plasmon needs ε₁ near −3.5 and a small ε₂.", "From 4.03 eV to 4.79 eV, ε₁ is negative for one polarisation and positive for another, and that is the widest of several such stretches. But to count as hyperbolic it has to be larger in size than ε₂ in both, and no such range is 0.05 eV wide. Within that stretch it comes nearest at 4.48 eV, where ε is −1.4 + 6.4i along a, 1.5 + 7.9i along b and −0.85 + 9.0i along c."]}, "run_times": {"this_property": ["r²SCAN single point with independent-particle optics (10 atoms, 280 k-points, 140-point k-mesh for the optics, 171 bands, k·p interpolation between the k-points): 2.6 min on 4 vCPUs (AMD EPYC)."]}}